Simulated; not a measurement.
{"formula": "Rb2Li2NpSe4", "space_group": "C2/m", "property": "orbital make-up of the electronic states", "method": {"name": "r²SCAN+rVV10, with Löwdin's projections of the states", "program": "our DFT code", "known_error": "In our tests on 61 crystals, our DFT code and VASP agreed within 0.05 eV on a centre and 1 point on a share nine times in ten, but another choice of orbitals often changes a share by 10 to 60% of itself, and typically moves a centre by 0.1 eV, or by 0.3 for an early metal's d and 0.7 for a metal's p."}, "notes": ["Our DFT code projects the states on free atoms' orbitals, made orthogonal by Löwdin's method, and our own script averages over energy, so counts and shares are approximate.", "A shell's centre is the mean energy of the middle 80% of its filled states, over all its element's atoms, and its marks are the means around their 10% and 90% points. Its count includes its share of the bonds, so a formally empty shell has one too.", "Energies are from the valence-band top, and states are counted down to −12 eV, or −17 for Rb 4p, Np 6d and Se 4p. A shell may have gaps between its marks, so its centre is a mean and needn't be a level. Weight in a distant band can pull a mark far out, and the centre too.", "In reality the 5f states of Np are much changed by spin–orbit coupling and by correlation, which are left out, so their figures are only a rough guide.", "The shares of the highest filled and the lowest empty state are means over any states that are degenerate with them. Those within 0.3 eV can differ, since a flatter band nearby can outweigh that state.", "The rest of the states lies in shells that aren't named, such as most elements' outer s, or in no orbital, as between the atoms. Most metals' empty p shells aren't projected on, so their neighbours' counts and shares take in part of that weight.", "The d shell of Np is wide enough to take in part of the neighbours' states, so its weight in the filled states can be too high.", "These states are calculated without spin–orbit coupling, which would split Rb 4p and Se 4p.", "The remaining notes are on the crystal's structure and ground state.", "A partly filled 5f shell has several states in r²SCAN, and a calculation can end in one that is up to 0.1 eV per atom above the lowest, with another gap and another ranking of the magnetic orders.", "The ground state's moments on neptunium are the spins alone, without the orbital moments that spin–orbit coupling brings. The real moments on neptunium, and their order, may be quite different, or they may vanish.", "r²SCAN puts the filled 5f levels of neptunium too high and the empty ones too low, so the real gap may be much wider than r²SCAN's.", "With spin–orbit coupling a gap in r²SCAN+rVV10 is usually too narrow, so it needn't be nearer the real one than the gap without.", "r²SCAN+rVV10 can choose the wrong magnetic order, or give one to a crystal that really has none."], "structure": {"cell": {"a": 15.427, "b": 4.256, "c": 7.903, "beta": 109.72}, "sites": [["Rb", "4i", 0.1377, 0, 0.5631], ["Li", "4i", 0.318, 0, 0.0125], ["Np", "2a", 0, 0, 0], ["Se", "4i", 0.1931, 0, 0.1663], ["Se", "4i", 0.483, 0, 0.2301]], "relaxed_in": "r²SCAN+rVV10", "starting_structure": "a calculated one from the Alexandria database"}, "values": {"filled_shells": {"Rb 4p": {"electrons_per_atom": 6.0, "centre_eV": -10.55, "lower_mark_eV": -10.9, "upper_mark_eV": -10.4}, "Np 6d": {"electrons_per_atom": 2.3, "centre_eV": null, "lower_mark_eV": null, "upper_mark_eV": -1.3}, "Np 5f": {"electrons_per_atom": 3.9, "centre_eV": -0.66, "lower_mark_eV": -1.5, "upper_mark_eV": -0.2}, "Se 4p": {"electrons_per_atom": 4.9, "centre_eV": -1.46, "lower_mark_eV": -2.6, "upper_mark_eV": -0.5}}, "shares_within_0.3_eV_of_the_valence_band_top_percent": {"Np 5f": 55, "Se 4p": 43, "Np 6d": 1, "the rest": 2}, "shares_within_0.3_eV_of_the_conduction_band_bottom_percent": {"Np 5f": 81, "Se 4p": 14, "Np 6d": 1, "the rest": 3}, "shares_of_the_highest_filled_state_percent": {"Se 4p": 51, "Np 5f": 48, "the rest": 2}, "shares_of_the_lowest_empty_state_percent": {"Np 5f": 85, "Se 4p": 7, "Np 6d": 5, "the rest": 3}}, "ground_state": {"method": "r²SCAN+rVV10", "program": "our DFT code", "energy_above_hull_meV_per_atom": 0, "magnetic_order": "antiferromagnetic"}, "notes_on_the_results": {"notes": ["Part of Np 6d lies far down, among the s bands, which pull its lower mark down to −11.7 eV, and can pull its centre too, which comes out at −3.30 eV, so neither is given as a value.", "The highest energy at which Rb 4p holds most of the states is −10.29 eV, and the next band begins 7.10 eV above that."]}, "run_times": {"this_property": ["Our DFT code, r²SCAN+rVV10 single point with density of states (18 atoms, 4×4×4 k-mesh, 8×8×8 k-mesh for the density of states, spin-polarised): 4.3 min on 16 vCPUs (Intel Xeon)."]}}